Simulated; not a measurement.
{"formula": "Al3Cm3Si3O12N2", "space_group": "C2", "property": "band gap", "method": {"name": "HSE06, without phonons or spin–orbit coupling, but for the values that name the coupling", "program": "dft", "known_error": "We have no test on such magnets, and in our tests on four magnetic dioxides of actinides HSE06 missed the measured gap by 0.3 eV on average."}, "notes": ["The least direct gap is taken within one spin.", "That is with the moments along c, and is only an estimate, since a magnet's band edges may be other states in the two methods.", "Coordinates of k are in the reciprocal axes of the conventional cell.", "The remaining notes are on the crystal's structure and ground state.", "Nearly all the compounds of Cm from which the hull is built are copies of like elements' compounds, so a missing competing phase is likelier than usual.", "r²SCAN can choose the wrong magnetic order, or give one to a crystal that really has none."], "caution": "The crystal's structure or ground state is in some doubt; see the notes after the results.", "values": {"band_gap_eV": 5.01, "gap_type": "indirect", "valence_top_at": "zone-boundary point k = (1, 0, 0)", "conduction_bottom_at": "Γ", "least_direct_gap_eV": 5.24, "least_direct_gap_at": "Γ", "band_gap_with_spin_orbit_eV": 4.75}, "structure": {"cell": {"a": 13.495, "b": 8.077, "c": 4.877, "beta": 91.07}, "sites": [["Al", "2a", 0, 0, 0], ["Al", "4c", 0.1099, 0.1248, 0.47], ["Cm", "2a", 0, 0.415, 0], ["Cm", "4c", 0.203, 0.7815, 0.008], ["Si", "2b", 0, 0.7359, 0.5], ["Si", "4c", 0.1696, 0.5003, 0.4578], ["O", "4c", 0.0316, 0.1724, 0.7471], ["O", "4c", 0.0608, 0.8457, 0.7349], ["O", "4c", 0.118, 0.9854, 0.195], ["O", "4c", 0.1588, 0.3139, 0.3198], ["O", "4c", 0.1674, 0.4867, 0.7905], ["O", "4c", 0.2253, 0.0719, 0.6604], ["N", "4c", 0.0803, 0.6182, 0.3129]], "relaxed_in": "r²SCAN", "starting_structure": "a guess, made by putting other elements into another crystal's structure, with its cell estimated from like compounds, by learned potentials and a fit to DFT's volumes"}, "ground_state": {"method": "r²SCAN", "program": "dft", "energy_above_hull_meV_per_atom": 4, "band_gap_eV": 3.86, "band_gap_with_spin_orbit_eV": 3.6, "magnetic_order": "ferrimagnetic", "kind_of_order_is_decided_in_this_method": false}, "notes_on_the_results": {"notes": ["Both edges belong to the majority spin.", "The gap with spin–orbit coupling is HSE06's, less the 0.26 eV that the coupling takes from the gap in r²SCAN on this structure.", "The remaining notes are on the crystal's structure and ground state.", "The magnetic order is undecided, since the lowest states are too close to rank with confidence.", "The gap depends on the order: in r²SCAN and on the same k-points, another state, with opposed spins and no net moment, has a gap that is 0.09 eV wider."]}, "run_times": {"this_property": ["HSE06 single point with band energies (23 atoms, 36 k-points, bands at 5 k-points, spin-polarised): 6.6 min on 16 vCPUs (Intel Xeon)."]}}